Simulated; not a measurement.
{"formula": "Sc2TeSe2", "space_group": "Immm", "property": "point defect", "of": {"defect": "Sc vacancy"}, "method": {"name": "HSE06 supercell at one k-point, with the atoms held where r²SCAN+rVV10 left them after a search in PBEsol, and corrected for its size", "program": "VASP 6.6.1, with our DFT code for the band gap and the permittivities, and pydefect 0.10.1 for the correction"}, "notes": ["Charges from +3 to −3 were calculated, in a supercell of 50 atoms whose images lie 11.4 Å apart. There, at one mean-value k-point, away from Γ, VASP relaxed 50 defect structures with PBEsol, and then, with r²SCAN+rVV10, the best at each charge that the defect held. A relaxation stops, often at its first step in the second functional, once it is predicted to gain under 4 meV more in the first or 8 meV in the second, and that gain is counted. One that runs out of steps may have up to 50 meV left. The size correction (after Kumagai and Oba) uses a static permittivity of 17 to 25 by axis.", "At a charge of −1 or above, the vacancy's holes can bond the anions around it in many ways. So further starting structures brought those anions together, or moved one towards the empty site. The most promising new structures, if any, were also relaxed in r²SCAN+rVV10, and count where it finds them clearly lower. A still lower one isn't ruled out.", "The remaining notes are on the crystal's structure and ground state.", "Without spin–orbit coupling, a narrow gap in r²SCAN+rVV10 of a compound of Sb, Te, Hg or Tl can be too wide as well as too narrow.", "With spin–orbit coupling a gap in r²SCAN+rVV10 is usually too narrow, so it needn't be nearer the real one than the gap without."], "caution": "Some of these results are doubtful; see the notes after them.", "structure": {"cell": {"a": 3.96, "b": 5.354, "c": 12.522}, "sites": [["Sc", "4i", 0, 0, 0.1687], ["Te", "2b", 0, 0.5, 0.5], ["Se", "4j", 0.5, 0, 0.3142]], "relaxed_in": "r²SCAN+rVV10", "starting_structure": "a calculated one, made by putting other elements into a structure from the Materials Project or the Crystallography Open Database and relaxing it with the learned potential PET-OMat"}, "values": {"host_band_gap_eV": 1.34, "stable_charges": [1, -3], "transition_levels": [{"charges": "+1/-3", "above_valence_band_eV": 0.39, "below_conduction_band_eV": 0.95}]}, "ground_state": {"method": "r²SCAN+rVV10", "program": "our DFT code", "energy_above_hull_meV_per_atom": 33, "magnetic_order": "none"}, "notes_on_the_results": {"notes": ["VASP then ran HSE06 on seven of the defect's structures and on the perfect cell, with the atoms held. Those are the states that were stable in r²SCAN or might become so, and the hybrid hasn't tested any other charge. The valence-band top is the perfect cell's highest level, moved by r²SCAN's step from its k-point to the true top, and the gap of 1.3 eV is HSE06's by our DFT code. These values leave out spin–orbit coupling, which narrows the ground state's gap by 0.15 eV.", "As the Fermi level rises through the gap, the defect's charge goes from +1 to −3. (+1/−3) lies 0.39 eV above the valence-band top and 0.95 eV below the conduction-band bottom. It takes more than one electron at once (negative U), and there the charge 0 lies 0.27 eV higher, −1 lies 0.43 eV higher and −2 lies 0.16 eV higher.", "Counting from the valence-band top, the study from r²SCAN+rVV10's energies, in the same gap, has (+1/−3) at 0.23 eV.", "At a charge of −3, its 4 nearest Se (at first 2.69 Å away) move about 0.05 Å outwards, and its 2 nearest Te (at first 2.90 Å away) move by under 0.05 Å on average. At a charge of +1, one Te atom nearby moves 2.2 Å, into the empty site, and then has 3 Se at 2.70 to 2.85 Å and 1 Te at 3.08 Å.", "At a charge of +1 it has in effect become Te on Sc's site beside a vacancy of Te. No barrier to that change was calculated, so a plain vacancy may persist, with other levels. Only the nearest neighbours are listed, so longer bonds may be left out."], "on_the_method": {"known_error": "This sort of defect wasn't checked systematically, but donors' levels deeper than 0.1 eV were 0.3 eV from measured ones on average, and anion vacancies' 0.5 eV."}}, "run_times": {"this_property": ["Our DFT code, r²SCAN single point, 2 runs (5 atoms): 7 s (72 k-points) and 12 s (320 k-points) on 4 vCPUs (AMD EPYC).", "Our DFT code, r²SCAN single point with band energies, 2 runs (5 atoms, 72 k-points): 8 s (bands at 28 k-points) and 10 s (bands at 78 k-points) on 4 vCPUs (AMD EPYC).", "Our DFT code, HSE06 single point with band energies (5 atoms, 135 k-points, bands at 6 k-points): 76 s on 16 vCPUs (AMD EPYC).", "Our DFT code, r²SCAN single point with band energies (5 atoms, 144 k-points, bands at 4 k-points): 7 s on 4 vCPUs (AMD EPYC).", "Our DFT code, r²SCAN DFPT Γ-point phonons, permittivity and Born charges with their ground state (5 atoms, 135 k-points, further k-points of its own for the field's response): 27 s on 16 vCPUs (AMD EPYC).", "pydefect, finite-size charge corrections, 61 runs: 2 to 4 s each on 4 vCPUs, summing to 2.5 min.", "Its runs, timed or not, include those on the perfect crystal, and the semilocal search for the defect's structures."]}}